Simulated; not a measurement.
{"reaction": "Sc(NEtMe)3 + H2O → Sc(NEtMe)2(OH) + HNEtMe", "what": "Exchange of NEtMe in tris(ethylmethylamido)scandium with H2O, in the gas", "ligands": {"NEtMe": "ethylmethylamido", "OH": "hydroxo"}, "about": "Each species is calculated as one uncharged molecule in vacuum, in its lowest form found, whatever its form in a real solid, liquid or vapour. Molecules are chosen to fill series, and some have never been made.", "series": ["Exchange of NEtMe in M(NEtMe)3 with H2O, in the gas", "Exchange of X in ScX3 with H2O, in the gas"], "method": {"program": "The DFT code, in Gaussian basis sets, with all electrons and scalar relativity (X2C).", "structures": "Shapes, conformers and spins were searched with the learned potential OrbMol-v2. The lowest few of each spin were then relaxed in PBE0-D3(BJ), which also gave the harmonic vibrations. That used x2c-TZVPPall on C and H, and the energies' basis on other atoms.", "energies": "Single points on those structures, each with a search for lower electronic states, in x2c-TZVPPall (quadruple zeta from K on) with added diffuse functions, and with no counterpoise correction. Open shells are unrestricted, and so is a singlet where that lowers it. Each species has the spin that is lowest in ωB97M-V, which is the main method. ωB97M(2) is a double hybrid.", "CCSD(T)": "On restricted Hartree–Fock orbitals, in x2c-TZVPPall, plus MP2's change on going to x2c-QZVPPall with added diffuse functions. Hf to Hg instead have cc-pwCVTZ-PP and cc-pwCVQZ-PP, with core potentials. The valence is correlated, with any shells just under it, and the rest is frozen. It isn't extrapolated to a complete basis.", "thermal_terms": "An ideal gas at 1 bar, of rigid rotors with PBE0-D3(BJ)'s unscaled harmonic vibrations. The entropy of modes under about 100 cm⁻¹ is damped by Grimme's formula. Only one conformer counts, so entropies and free energies of floppy molecules are rough. All the methods share these terms, and the spin–orbit shift.", "charges_and_bond_orders": "Intrinsic charges and spin populations come from the DFT code's own form of intrinsic atomic orbitals, and bond orders are Wiberg–Mayer indices in similar orbitals.", "spin_orbit_coupling": "Only degenerate radicals' first-order lowering is counted, from their PBE0 orbitals, or for a free atom from the DFT code's built-in PBE atom."}, "check_against_measurements": "This reaction counts as unchecked, as the check had too few cases like it. On 30 measured exchange enthalpies (nearly all the mean, per ligand, of replacing all of a centre's halides, methyls or hydrides with HF or water), ωB97M-V is off by a mean of 5 kJ/mol (11%), and passes the marks that were set beforehand.", "check_of_the_search": "Of 139 random reactions that were searched again, with 2.5 times the effort and other random starts, 0 of 263 species and 2 of 32 saddles came out over 4 kJ/mol lower. The largest fall in a barrier was 41 kJ/mol (13%). The reaction enthalpies moved by a mean of 0.1 kJ/mol (0.04%). That leaves out 1 whose repeat hadn't ended.", "products_less_reactants": {"enthalpy_at_298_K_kJ_per_mol": {"ωB97M-V": -72.4, "PBE0-D3(BJ)": -66.0, "r²SCAN-D4": -70.7, "ωB97M(2)": -70.3, "CCSD(T)": -63.2}, "agreement": "The 5 values agree on its sign. They span 9 kJ/mol, or 13% of ωB97M-V's.", "its_parts_kJ_per_mol": {"ωB97M-V electronic energy": -77.4, "spin–orbit shift": 0.0, "PBE0-D3(BJ) zero-point energy": 8.0, "heating to 298 K": -3.0}, "PBE0-D3(BJ)_entropy_at_298_K_J_per_mol_K": 49, "ωB97M-V_Gibbs_energy_at_1_bar_kJ_per_mol": {"298 K": -87, "500 K": -98, "700 K": -109}, "D3(BJ)_dispersion's_part_of_PBE0's_value_kJ_per_mol": 18.2}, "barrier": {"path": "One step, in the reactant's spin, in which one molecule of the co-reactant binds to the centre, and passes a hydrogen to the leaving ligand's donor atom. No other mechanism was searched, and one may be faster. Any complex of the two reactants isn't calculated here. Where a Lewis acid meets a base such as NH3 or H2O, the barrier from their complex can be higher by 100 kJ/mol or more.", "search": "It's the lowest found in 48 tries with the learned potential OrbMol-v2, refined in ωB97M-V. Only the potential's own saddle, which lies close by, was followed downhill to both sides.", "check_against_measurements": "This kind of step is unchecked, as the check had no such case. A check on 9 measured activation energies (of β-hydride elimination from alkyls of B, Al and Ga, and of the decay of SiH4, Si2H6 and GeH4) missed its marks, as only 5 gave a saddle in PBE0. With ωB97M-V added for such saddles, 9 of the same cases give one, and ωB97M-V is off by a mean of 10 kJ/mol (6.3%), and most on Si2H6, whose saddle lies under its products. Its changes between like molecules are 83% off, and too few are clear for a verdict.", "notes": ["PBE0-D3(BJ) gave no saddle here that could be followed down to both sides, so for this barrier the structures and vibrations of the saddle and the reactants are ωB97M-V's.", "The saddle lies below the separate reactants, which first bind to each other.", "In enthalpy the saddle lies below the separate products, so parting those takes more than this barrier."], "from_the_separate_reactants_to_the_saddle_without_tunnelling": {"enthalpy_at_298_K_kJ_per_mol": {"ωB97M-V": -89.3, "PBE0-D3(BJ)": -91.4, "r²SCAN-D4": -94.2, "ωB97M(2)": -88.8, "CCSD(T)": -90.2}, "agreement": "The 5 values agree on its sign. They span 5 kJ/mol, or 6% of ωB97M-V's.", "its_parts_kJ_per_mol": {"ωB97M-V electronic energy": -89.0, "spin–orbit shift": 0.0, "ωB97M-V zero-point energy": 4.5, "heating to 298 K": -4.8}, "ωB97M-V_entropy_at_298_K_J_per_mol_K": -155, "ωB97M-V_Gibbs_energy_at_1_bar_kJ_per_mol": {"298 K": -43, "500 K": -11, "700 K": 22}, "D3(BJ)_dispersion's_part_of_PBE0's_value_kJ_per_mol": -11.2}, "saddle_in_ωB97M-V_with_PBE0's_charges_and_orders": {"imaginary_wavenumber_cm⁻¹": 137, "breaking": [{"bond": "O–H", "length_Å": 1.049, "order": 0.59}, {"bond": "Sc–N", "length_Å": 2.116, "order": 0.59}], "forming": [{"bond": "N–H", "length_Å": 1.64, "order": 0.23}, {"bond": "Sc–O", "length_Å": 2.219, "order": 0.3}], "moving_hydrogen's_intrinsic_charge_e": 0.36, "centre's_intrinsic_charge_e": 1.3, "atoms_Å": "Sc 0.000 0.000 0.000; C -2.849 -1.684 1.808; C -2.808 -0.205 1.428; N -2.108 0.065 0.178; C -2.924 -0.256 -0.985; H -3.400 -1.836 2.737; H -3.334 -2.281 1.034; H -1.834 -2.061 1.944; H -2.316 0.345 2.235; H -3.833 0.186 1.374; H -3.857 0.325 -0.998; H -2.381 -0.028 -1.906; H -3.206 -1.314 -1.039; C 2.524 0.616 -1.591; C 1.894 -0.588 -2.279; N 0.618 -0.906 -1.682; C -0.007 -2.048 -2.309; H 2.688 0.420 -0.525; H 3.492 0.868 -2.020; H 1.886 1.500 -1.692; H 1.784 -0.374 -3.354; H 2.585 -1.443 -2.213; H 0.625 -2.946 -2.253; H -0.956 -2.287 -1.821; H -0.223 -1.872 -3.372; C 2.116 -2.565 1.003; C 1.779 -1.606 2.131; N 0.899 -0.541 1.705; C 0.549 0.322 2.818; H 1.211 -3.025 0.600; H 2.616 -2.048 0.183; H 2.772 -3.361 1.356; H 1.315 -2.169 2.956; H 2.711 -1.190 2.545; H -0.003 -0.212 3.605; H -0.085 1.156 2.491; H 1.435 0.771 3.288; O -0.621 2.129 -0.091; H -1.513 1.583 -0.001; H -0.676 2.760 -0.810"}}, "rates": {"method": "Transition-state theory for this one path, with no tunnelling or recrossing, for a free precursor molecule in 100 Pa of the co-reactant. It's capped where the step or its reverse would outrun the collisions of hard spheres 5 Å across. Where the two bind by over about 90 kJ/mol, most of the precursor can be held as their complex, and reacts more slowly than this. It's the forward rate alone, in the high-pressure limit, so a small molecule at a reactor's pressure can be far slower, and a surface far faster. The rates aren't checked against measurements, and an error of 10 kJ/mol changes one 8-fold at 300 °C. The methods share their entropies, whose error can be tenfold too, and isn't in the spread.", "200 °C": "In every method it's at the cap that the reactants' meeting sets, 10^7.0 per s, so the energies don't limit it.", "300 °C": "In every method it's at the cap that the reactants' meeting sets, 10^6.9 per s, so the energies don't limit it.", "400 °C": "In every method it's at the cap that the reactants' meeting sets, 10^6.9 per s, so the energies don't limit it."}, "species": [{"species": "Sc(NEtMe)3", "name": "tris(ethylmethylamido)scandium", "formula": "C9H24N3Sc", "spin": "singlet", "starts_relaxed": {"by the learned potential": 48, "by DFT, until clearly higher": 2}, "in_PBE0-D3(BJ)": {"bonds_to_the_centre": [{"ligand": "NEtMe", "count": 3, "distances_Å": {"Sc–N": 2.017}, "bond_order": 0.86, "relaxed_force_constant_N_per_m": 235, "ligand's_intrinsic_charge_e": -0.43}], "angles_degrees": {"N–Sc–N": [118, 119, 120]}, "centre's_charge_e": {"intrinsic": 1.29, "Bader": 1.97}, "dipole_moment_D": 1.49, "highest_filled_level_eV": -5.49, "orbital_gap_eV": 4.8, "zero_point_energy_kJ_per_mol": 860.9, "entropy_at_298_K_J_per_mol_K": 596, "strongest_harmonic_infrared_bands_[cm⁻¹,km/mol]": [[1228, 112], [1257, 114], [2930, 208], [2940, 464], [2948, 416]], "atoms_Å": "Sc 0.000 0.000 0.000; C -2.063 -0.019 2.704; C -2.836 0.037 1.402; N -2.004 -0.039 0.227; C -2.829 -0.045 -0.958; H -2.740 0.086 3.554; H -1.543 -0.975 2.815; H -1.315 0.774 2.758; H -3.436 0.963 1.382; H -3.574 -0.784 1.391; H -3.480 0.842 -1.006; H -2.224 -0.041 -1.869; H -3.491 -0.925 -1.003; C 2.432 1.678 -1.646; C 1.849 0.576 -2.506; N 0.756 -0.100 -1.861; C 0.158 -1.084 -2.726; H 2.785 1.286 -0.689; H 3.269 2.166 -2.148; H 1.680 2.446 -1.436; H 1.515 1.006 -3.465; H 2.648 -0.139 -2.770; H 0.888 -1.833 -3.071; H -0.639 -1.638 -2.212; H -0.296 -0.641 -3.627; C 1.201 -1.826 1.499; C 1.627 -0.554 2.226; N 1.151 0.609 1.529; C 1.570 1.837 2.132; H 0.105 -1.943 1.474; H 1.604 -1.855 0.475; H 1.569 -2.723 1.994; H 1.250 -0.597 3.263; H 2.728 -0.556 2.303; H 1.202 1.947 3.165; H 1.198 2.694 1.564; H 2.668 1.930 2.176"}}, {"species": "H2O", "name": "water", "formula": "H2O", "smiles": "O", "spin": "singlet"}, {"species": "Sc(NEtMe)2(OH)", "name": "bis(ethylmethylamido)(hydroxo)scandium", "formula": "C6H17N2OSc", "spin": "singlet", "starts_relaxed": {"by the learned potential": 40, "by DFT, until clearly higher": 3}, "in_PBE0-D3(BJ)": {"bonds_to_the_centre": [{"ligand": "NEtMe", "count": 1, "distances_Å": {"Sc–N": 2.008}, "bond_order": 0.85, "relaxed_force_constant_N_per_m": 235, "ligand's_intrinsic_charge_e": -0.45}, {"ligand": "NEtMe", "count": 1, "distances_Å": {"Sc–N": 1.996}, "bond_order": 0.9, "relaxed_force_constant_N_per_m": 253, "ligand's_intrinsic_charge_e": -0.42}, {"ligand": "OH", "count": 1, "distances_Å": {"Sc–O": 1.884}, "bond_order": 0.9, "relaxed_force_constant_N_per_m": 281, "ligand's_intrinsic_charge_e": -0.5}], "angles_degrees": {"N–Sc–N": [119], "N–Sc–O": [116, 125]}, "centre's_charge_e": {"intrinsic": 1.37, "Bader": 2.02}, "dipole_moment_D": 0.66, "highest_filled_level_eV": -5.73, "orbital_gap_eV": 4.61, "zero_point_energy_kJ_per_mol": 607.8, "entropy_at_298_K_J_per_mol_K": 525, "strongest_harmonic_infrared_bands_[cm⁻¹,km/mol]": [[338, 130], [694, 233], [2955, 307], [2965, 117], [4019, 143]], "atoms_Å": "Sc 0.000 0.000 0.000; C -0.474 -2.339 -2.304; C -1.266 -2.667 -1.054; N -1.134 -1.657 -0.037; C -1.936 -1.977 1.120; H 0.591 -2.240 -2.084; H -0.815 -1.400 -2.751; H -0.591 -3.120 -3.056; H -0.941 -3.647 -0.668; H -2.327 -2.795 -1.324; H -3.012 -2.012 0.889; H -1.668 -2.955 1.547; H -1.801 -1.237 1.916; C -1.586 1.435 3.488; C -1.724 1.614 1.981; N -0.489 1.484 1.241; C 0.397 2.610 1.432; H -0.917 2.180 3.921; H -2.556 1.535 3.982; H -1.183 0.447 3.723; H -2.445 0.878 1.606; H -2.175 2.599 1.781; H 1.277 2.516 0.790; H -0.096 3.561 1.178; H 0.761 2.703 2.465; O 1.549 0.279 -1.036; H 2.233 0.176 -1.688"}}, {"species": "HNEtMe", "name": "ethylmethylamine", "formula": "C3H9N", "smiles": "CCNC", "spin": "singlet"}], "run_times": ["search over shapes, conformers and spins, with the learned potential OrbMol-v2, 4 runs (3 to 37 atoms): 13 to 328 s each on 4 vCPUs (AMD EPYC).", "PBE0-D3(BJ) relaxations and vibrations, in the DFT code, 2 runs (27 to 37 atoms): 397 to 733 s each on 16 vCPUs (AMD EPYC, Intel Xeon).", "single points in four functionals, with PBE0's charges and bond orders, in the DFT code, 4 runs (27 to 40 atoms): 130 to 305 s each on 16 vCPUs (AMD EPYC).", "PBE0-D3(BJ) relaxations and vibrations, in the DFT code, 2 runs (3 to 13 atoms): 7 to 25 s each on 4 vCPUs (AMD EPYC).", "single points in four functionals, with PBE0's charges and bond orders, in the DFT code, 3 runs (3 to 13 atoms): 9 to 39 s each on 4 vCPUs (AMD EPYC).", "CCSD(T) in a triple-zeta basis, and MP2 in a quadruple-zeta one, in the DFT code, 4 runs (27 to 40 atoms): 42 to 119 s each on one H200.", "CCSD(T) in a triple-zeta basis, and MP2 in a quadruple-zeta one, in the DFT code, 2 runs (3 atoms): 3 to 4 s each on 4 vCPUs (AMD EPYC).", "CCSD(T) in a triple-zeta basis, and MP2 in a quadruple-zeta one, in the DFT code (13 atoms): 26 s on 8 vCPUs (AMD EPYC).", "search for the saddle point, with the learned potential OrbMol-v2 (40 atoms): 2,193 s on 4 vCPUs (AMD EPYC).", "PBE0-D3(BJ) saddle search and vibrations, in the DFT code (40 atoms): 440 s on 16 vCPUs (AMD EPYC).", "ωB97M-V saddle search, relaxations and vibrations, in the DFT code (40 atoms): 550 s on 32 vCPUs (AMD EPYC)."]}